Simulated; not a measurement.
{"formula": "CH4I", "space_group": "Ama2", "property": "relaxed structure and formation energy", "method": {"name": "r²SCAN+rVV10", "program": "dft", "known_error": "On molecular and organic crystals with hydrogen in our tests, none with a Hubbard U, it put 14 formation energies 0.1 eV per atom below their measured enthalpies, and made volumes 5% too small, on average. Its competing phases and elements may have used any of our builds. Put on one zero, their energies agreed within 0.13 meV per atom in nine of ten, but about one magnetic run in fifty ended in another state."}, "notes": ["The values with spin–orbit coupling rest on a further run, with no atom moved. All the others leave it out.", "The hull is built from a list of measured and predicted phases of these elements, in the same method. Most of those were relaxed by a learned potential and then loosely by DFT, which in a few left the potential's cell as it was.", "The states at the Fermi level are averaged over about 0.1 eV.", "The formation energy leaves out zero-point energy, which matters with so much hydrogen.", "The cohesive energy is relative to free atoms, and not to free molecules.", "An organic compound can lie far above the hull and still keep, since its bonds change only over high barriers.", "A label such as H1 counts that element's sites, in the structure's order.", "The formation energy is relative to graphite, H₂ molecules and solid I₂.", "Our list of phases has no other structure of this formula, so none was compared."], "structure": {"cell": {"a": 14.097, "b": 5.162, "c": 4.287}, "sites": [["C", "4b", 0.25, 0.0673, 0], ["H", "4b", 0.25, 0.109, 0.2477], ["H", "4b", 0.25, 0.2475, 0.8717], ["H", "8c", 0.187, 0.456, 0.4406], ["I", "4a", 0, 0, 0.4681]], "relaxed_in": "r²SCAN+rVV10", "before_relaxation": {"source": "a calculated one from the Alexandria database", "space_group": "Ama2", "cell": {"a": 16.148, "b": 4.995, "c": 4.643}, "sites": [["C", "4b", 0.25, 0.0504, 0], ["H", "4b", 0.25, 0.1188, 0.2228], ["H", "4b", 0.25, 0.2231, 0.8568], ["H", "8c", 0.1945, 0.43, 0.4603], ["I", "4a", 0, 0, 0.4868]]}}, "values": {"formation_energy_eV_per_atom": -0.159, "energy_above_hull_meV_per_atom": 56, "cohesive_energy_eV_per_atom": 3.24, "band_gap_eV": 0.0, "states_at_fermi_level_per_eV_per_atom": 0.09, "unenhanced_sommerfeld_coefficient_mJ_per_K2_per_mol_of_atoms": 0.22, "density_g_per_cm3": 3.04, "volume_Å3_per_atom": 13.0, "magnetic_order": "none", "formation_energy_with_spin_orbit_eV_per_atom": -0.162, "band_gap_with_spin_orbit_eV": 0.0, "states_at_fermi_level_with_spin_orbit_per_eV_per_atom": 0.1, "dimensions_of_bonding": 0, "is_polar": true, "nearest_neighbours_Å": {"C–H": 1.08, "H–I": 3.33}, "neighbours": {"C": "4 H (2 at 1.08 and 2 at 1.09 Å)", "H1": "1 C at 1.08 Å", "H2": "1 C at 1.08 Å", "H3": "1 C at 1.09 Å", "I": "2 H at 3.33 Å (105° apart)"}, "lowest_mixture_of_other_formulas": [{"formula": "CH4", "space_group": "I-43m", "share_of_atoms": 0.833, "formation_energy_eV_per_atom": -0.258, "structure_is_from": "the Materials Project"}, {"formula": "I2", "share_of_atoms": 0.167}], "energy_above_that_mixture_meV_per_atom": 56}, "notes_on_the_results": {"notes": ["DFT reaches this structure both by itself and after a learned potential has taken the relaxation's first steps. No distortion of lower symmetry was looked for, except any that an order of spins or orbitals brings, so the crystal may be unstable against one.", "The strongest bonds, judged by their lengths, form separate CH₄ groups and single I atoms, and the shortest contact between those is H–H at 1.94 Å. That joins two of one kind of part, and not parts of different kinds. Between atoms other than H it is C–C at 3.36 Å.", "No moments survive from a start with parallel spins."]}, "run_times": {"relaxation_and_ground_state": ["The learned potential PET-MAD, first guess at the structure, which DFT may not use (12 atoms): 18 s on 4 vCPUs (AMD EPYC).", "r²SCAN+rVV10 single point, 4 runs (12 atoms): from 8 s (144 k-points, light settings) to 18 s (48 k-points, spin-polarised) on 4 vCPUs (Intel Xeon), summing to 52 s.", "r²SCAN+rVV10 relaxation, 6 runs (12 atoms): from 6 s (98 k-points, 5 steps) to 25 s (288 k-points, 8 steps) on 16 vCPUs, summing to 94 s.", "r²SCAN+rVV10 single point with band energies (12 atoms, 288 k-points, bands at 278 k-points): 12 s on 16 vCPUs (Intel Xeon).", "r²SCAN+rVV10 single point with density of states (12 atoms, 168 k-points, 1,344-point k-mesh for the density of states): 11 s on 16 vCPUs (Intel Xeon).", "r²SCAN+rVV10+SOC single point with density of states (12 atoms, 168 k-points, 1,344-point k-mesh for the density of states): 59 s on 16 vCPUs (Intel Xeon).", "Together these used 52 vCPU-minutes."]}}